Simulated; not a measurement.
{"formula": "La2SnS5", "space_group": "Pbam", "property": "Raman spectrum", "method": {"name": "harmonic modes at Γ, from force constants, Born charges and Raman tensors by perturbation theory in r²SCAN, with Placzek's formula for a powder's areas at 532 nm and 300 K, off resonance", "program": "The DFT code, with our own scripts for the modes, their symmetries and their areas", "known_error": "In our tests on 40 insulators, half of 110 measured Raman lines were met within 1.4%, and nine in ten within 7%."}, "notes": ["Strongest means of largest area. Widths aren't calculated, and a narrow line may stand taller.", "Only a few kinds of bond are examined in naming a mode's motion, so it may also stretch others.", "The values leave out spin–orbit coupling."], "caution": "Some of these results are doubtful; see the notes after them.", "structure": {"cell": {"a": 7.978, "b": 11.352, "c": 4.024}, "sites": [["La", "4g", 0.0742, 0.3312, 0], ["Sn", "2b", 0, 0, 0.5], ["S", "2d", 0, 0.5, 0.5], ["S", "4g", 0.1867, 0.0697, 0], ["S", "4h", 0.1431, 0.7987, 0.5]], "relaxed_in": "r²SCAN", "starting_structure": "a calculated one from the Materials Project"}, "values": {"lines_allowed_by_symmetry": 18, "strongest_line_cm-1": null, "strongest_line_percent_of_area": null, "strongest_line_efficiency_1e-9_per_cm_per_sr": null, "total_efficiency_1e-9_per_cm_per_sr": null, "lines": [{"frequency_cm-1": 49, "symmetry": "Ag", "area_percent_of_strongest": null, "kinetic_energy_and_motion": "La 87%"}, {"frequency_cm-1": 86, "symmetry": "B2g", "area_percent_of_strongest": null, "kinetic_energy_and_motion": "La 89%"}, {"frequency_cm-1": 103, "symmetry": "B3g", "area_percent_of_strongest": null, "kinetic_energy_and_motion": "La 100%"}, {"frequency_cm-1": 120, "symmetry": "B1g", "area_percent_of_strongest": null, "kinetic_energy_and_motion": "La 96%"}, {"frequency_cm-1": 135, "symmetry": "Ag", "area_percent_of_strongest": null, "kinetic_energy_and_motion": "La 74%, S 26%"}, {"frequency_cm-1": 136, "symmetry": "B1g", "area_percent_of_strongest": null, "kinetic_energy_and_motion": "La 71%, S 29%"}, {"frequency_cm-1": 155, "symmetry": "B1g", "area_percent_of_strongest": null, "kinetic_energy_and_motion": "S 74%, La 26%"}, {"frequency_cm-1": 158, "symmetry": "Ag", "area_percent_of_strongest": null, "kinetic_energy_and_motion": "S 65%, La 35%"}, {"frequency_cm-1": 193, "symmetry": "B3g", "area_percent_of_strongest": null, "kinetic_energy_and_motion": "S 100%"}, {"frequency_cm-1": 197, "symmetry": "B2g", "area_percent_of_strongest": null, "kinetic_energy_and_motion": "S 89%"}, {"frequency_cm-1": 223, "symmetry": "Ag", "area_percent_of_strongest": null, "kinetic_energy_and_motion": "S 96%"}, {"frequency_cm-1": 226, "symmetry": "B2g", "area_percent_of_strongest": null, "kinetic_energy_and_motion": "S 100%; stretches Sn–S"}, {"frequency_cm-1": 228, "symmetry": "B3g", "area_percent_of_strongest": null, "kinetic_energy_and_motion": "S 100%; stretches Sn–S"}, {"frequency_cm-1": 247, "symmetry": "Ag", "area_percent_of_strongest": null, "kinetic_energy_and_motion": "S 100%; stretches Sn–S"}, {"frequency_cm-1": 261, "symmetry": "B1g", "area_percent_of_strongest": null, "kinetic_energy_and_motion": "S 99%"}, {"frequency_cm-1": 282, "symmetry": "B1g", "area_percent_of_strongest": null, "kinetic_energy_and_motion": "S 93%; stretches Sn–S"}, {"frequency_cm-1": 297, "symmetry": "B1g", "area_percent_of_strongest": null, "kinetic_energy_and_motion": "S 100%; stretches Sn–S"}, {"frequency_cm-1": 303, "symmetry": "Ag", "area_percent_of_strongest": null, "kinetic_energy_and_motion": "S 100%; stretches Sn–S"}], "optical_modes_by_where_symmetry_allows_them": {"Raman": "6Ag + 6B1g + 3B2g + 3B3g", "infrared": "4B1u + 9B2u + 9B3u", "neither Raman nor infrared": "5Au"}, "mean_electronic_permittivity": 9.84}, "ground_state": {"method": "r²SCAN", "program": "dft", "energy_above_hull_meV_per_atom": 0, "magnetic_order": "none"}, "notes_on_the_results": {"notes": ["In r²SCAN the crystal has almost no gap, so any laser would be in resonance.", "In r²SCAN the least direct gap is only 0.31 eV, under our limit of 0.7 eV, below which a response of third order depends strongly on the gap, and may not be converged. So the lines' areas are unsettled, and nothing that rests on them counts as a value.", "Its lines under 50 cm⁻¹ aren't counted among the strongest, in the shares or in the efficiencies. They lie close to the laser's own line, and their areas go nearly as the inverse square of an unsure frequency. As calculated, and in percent of the strongest line above 50 cm⁻¹, the area is 3 at 49 cm⁻¹.", "By the unsettled areas, the line of largest area above 50 cm⁻¹, at 135 cm⁻¹ and of symmetry Ag, has an efficiency of 39728 × 10⁻⁹ per cm and steradian, and 39% of the area of all the lines above 50 cm⁻¹. Together, they have 103103 × 10⁻⁹ per cm and steradian.", "The line at 303 cm⁻¹ is 78% as strong as the strongest, so the calculation's error could make them change places.", "In the vibration at 135 cm⁻¹, with the largest move of an atom taken as 0.1 Å, the first-order changes of length include −0.06 to +0.07 Å for La–S (2.84 to 3.31 Å long, and changing most at 3.04).", "For the three strongest lines above 50 cm⁻¹ by the unsettled areas, the sites with at least 15% of the kinetic energy are: La (74%) and S2 (23%) in the Ag line at 135 cm⁻¹; S2 (83%) and S3 (17%) in the Ag line at 303 cm⁻¹; S3 (79%) and S2 (21%) in the Ag line at 247 cm⁻¹. An element's sites are numbered in the structure's order.", "With a least direct gap of only 0.31 eV in r²SCAN, the Raman strengths are rough, and in our test a gap of 1.2 eV gave ZnO the wrong strongest line. They grow fast as a gap narrows, so any error in the gap shows in them, and a laser of 2.33 eV that is near the real gap, or above it, gives other strengths, by resonance.", "A separate calculation of its harmonic spectrum, by frozen waves, found no imaginary mode at its own wavevectors.", "The remaining notes are on the crystal's structure and ground state.", "In r²SCAN, a gap as narrow as this crystal's is often half the real one, or less."]}, "run_times": {"this_property": ["r²SCAN DFPT Γ-point phonons, permittivity and Born charges with their ground state (16 atoms, 120 k-points, further k-points of its own for the field's response): 2.0 min on 16 vCPUs (AMD EPYC).", "r²SCAN DFPT Raman tensors and χ⁽²⁾ with their ground state (16 atoms, 36 k-points, 700-point k-mesh for the density and further k-points of its own for the field's response): 12 min on 16 vCPUs (AMD EPYC).", "Together these used 3.6 vCPU-hours."]}}